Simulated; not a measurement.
{"material": "Fm-3m ThGe(100) on P4/mbm Nb₃B₂(110)", "family": "joints between two conductors", "design": {"substrate": "Nb3B2", "film": "ThGe", "fit": 1}, "method": "One abrupt interface between two stoichiometric slabs in vacuum, at 0 K, with the film strained to the substrate. Indices are on the axes of each space group's standard setting. Each crystal was relaxed beforehand in r²SCAN+rVV10 in VASP. The learned potential PET-MAD ranked its faces and endings, and with D3 chose the arrangement, and but for magnetic metals and some other magnets set the film's thinning and inner displacements and each slab's far face, which DFT holds as they are. r²SCAN+rVV10 in our DFT code (PAW, 480 eV, dipole correction) relaxed up to 6 Å on each side of the interface, and the same atoms of each slab alone, for up to three pairs of endings. The values are those of the pair with the highest work of separation less the cost of its two cuts, which is the potential's less what the bare slabs gain in DFT.", "check_against_measurements": {"summary": "The works were compared with published values for 30 pairs. The 6 pairs of solid elements, whose values rest on estimated surface energies, were 0.27 J/m² off (root mean square), but the 24 of a metal on a carbide, nitride or boride, mostly measured as liquid drops and then raised by 28% (the median by which the solid metals' calculated surface energies exceed their liquids' measured surface tensions), were 1.3 J/m² too high on average, and their differences hardly beat predicting none (1.15 against 1.26 J/m²). The work functions of 41 faces, nearly all of elements, were 0.31 eV off, and 0.11 eV too low on average. Works between other compounds, and the distance, are unchecked. About a fifth of the library was added after this comparison: most of its magnets, ordered alloys and semimetals, every crystal of over 24 atoms, and those with Pr, Nd or a noble gas.", "properties": {"work of separation": {"bar": "missed, with an error in a change of 1.18 J/m², against a bar of 0.45 and 1.44 for predicting no change", "least_change_taken_as_resolved": "1.45 J/m²"}, "contact potential": {"bar": "missed, with an error in a change of 0.41 eV, against a bar of 0.30 and 0.82 for predicting no change", "least_change_taken_as_resolved": "0.45 eV"}}}, "warnings": ["Nothing tests how far the two crystals would react in time, or whether this interface could be grown. Other faces, endings or oxygen contents can give very different values."], "substrate": {"formula": "Nb3B2", "space_group": "P4/mbm", "lattice_lengths_A": [6.195, 6.195, 3.289], "face": "(110)", "cells_in_the_ending": 1, "outer_planes_before_relaxing": "B, Nb₂B₂ at 0.9 Å, B at 1.8 Å, Nb at 2.5 Å", "on_the_relaxed_bare_face": "each element's outermost atom lies at a depth of 0.0 Å for B and 0.7 Å for Nb", "bare_work_function_eV": 4.82}, "film": {"formula": "ThGe", "space_group": "Fm-3m", "lattice_lengths_A": [6.074, 6.074, 6.074], "face": "(100)", "cells_in_the_ending": 1, "outer_planes_before_relaxing": "ThGe, ThGe at 3.0 Å", "on_the_relaxed_bare_face": "each element's outermost atom lies at a depth of 0.0 Å for Ge and 0.1 Å for Th", "note": "The lattice lengths are the unstrained crystal's, and the bare levels the strained film's.", "bare_work_function_eV": 3.94}, "fit": "6 cells of ThGe(100) on 4 of Nb₃B₂(110), with [011] along [1-10], in 115.3 Å² and 168 atoms; the film is strained by +2.1% and +2.0% in the plane and −0.2% along its normal", "values": {"work_of_separation_J_per_m2": 3.13, "shortest_distance_across_A": 2.41, "contact_potential_eV": -0.88}, "standard_errors": {}, "definitions": {"work_of_separation_J_per_m2": "The energy to part the interface into two relaxed slabs, with the film still strained.", "shortest_distance_across_A": "The shortest distance between an atom of the substrate and one of the film.", "contact_potential_eV": "The film's work function less the substrate's, on the bare faces that join."}, "search": ["the learned potential PET-MAD, with D3's dispersion, relaxed 30 placings of 3 pairs of endings, and has a work of separation of 3.27 J/m² for this one", "Nb₃B₂ ends, before relaxing and in one cell of its face, in B, Nb₂B₂ at 0.9 Å, B at 1.8 Å, Nb at 2.5 Å", "ThGe ends, before relaxing and in one cell of its face, in ThGe, ThGe at 3.0 Å"], "other_endings": ["in the same DFT with Nb₃B₂ ending in Nb, Nb₂ at 0.6 Å, Nb at 1.3 Å, B at 1.9 Å, which ranks 0.27 J/m² behind: contact potential −0.86 eV and work of separation 2.87 J/m², with a bare work function of 4.80 eV for Nb₃B₂ and Ge–Nb nearest across (its joined cell's furthest atom, of Ge, moved 0.49 Å)", "in the same DFT with Nb₃B₂ ending in Nb, Nb at 0.6 Å, B at 1.3 Å, Nb₂B₂ at 2.2 Å (the cut goes through a plane of Nb₂, and leaves it partly filled, with Nb), which ranks 0.68 J/m² behind: contact potential +0.20 eV and work of separation 2.52 J/m², with a bare work function of 3.73 eV for Nb₃B₂ and Ge–Nb nearest across (its joined cell's furthest atom, of Th, moved 0.83 Å)"], "bonding": "shortest distance across 2.41 Å (Th–B, the film's atom first); contacts within 1.17 times their covalent radii and 0.7 Å of both atoms' shortest: Th–B 10.4 per nm² at 2.41–2.88 Å, Ge–Nb 8.7 per nm² at 2.63–2.97 Å, Th–Nb 3.5 per nm² at 3.28–3.52 Å", "structure": {"cell_A": [[0.0, 8.761, 0.0], [-13.156, 0.0, 0.0], [0.0, 0.0, 38.4]], "symbols": "Nb Nb Nb Nb B Nb Nb B B B Nb Nb Nb Nb B Nb Nb B B B Nb Nb Nb Nb B Nb Nb B B B Nb Nb Nb Nb B Nb Nb B B B Nb Nb Nb Nb B Nb Nb B B B Nb Nb Nb Nb B Nb Nb B B B Nb Nb Nb Nb B Nb Nb B B B Nb Nb Nb Nb B Nb Nb B B B Nb Nb Nb Nb B Nb Nb B B B Nb Nb Nb Nb B Nb Nb B B B Nb Nb Nb Nb B Nb Nb B B B Nb Nb Nb Nb B Nb Nb B B B Th Ge Th Ge Th Ge Th Ge Th Ge Th Ge Th Ge Th Ge Th Ge Th Ge Th Ge Th Ge Th Ge Th Ge Th Ge Th Ge Th Ge Th Ge Th Ge Th Ge Th Ge Th Ge Th Ge Th Ge", "substrate_atoms": 120, "positions_from_the_learned_potential_A": [[-8.22, 2.19, 7.66], [-9.87, 4.36, 8.01], [-9.87, 0.03, 8.01], [-8.22, 6.57, 8.82], [-9.87, 2.19, 9.38], [-8.22, 3.75, 10.31], [-8.22, 0.63, 10.3], [-9.87, 5.63, 10.25], [-9.87, 7.51, 10.25], [-9.87, 2.19, 11.22], [-8.22, 6.57, 11.85], [-9.87, 8.76, 12.47], [-9.87, 4.38, 12.47], [-8.22, 2.19, 13.09], [-9.87, 6.57, 13.73], [-8.22, 8.13, 14.68], [-8.22, 5.01, 14.68], [-9.86, 1.26, 14.66], [-9.85, 3.12, 14.66], [-9.86, 6.57, 15.6], [-8.22, 2.19, 16.27], [-9.85, 4.38, 16.9], [-9.85, 0.0, 16.9], [-8.22, 6.57, 17.61], [-9.9, 2.19, 18.12], [-8.22, 3.74, 19.16], [-8.22, 0.64, 19.16], [-9.93, 5.68, 19.11], [-9.93, 7.45, 19.12], [-9.99, 2.19, 19.88], [-4.93, 2.19, 7.66], [-6.58, 4.36, 8.01], [-6.58, 0.03, 8.01], [-4.93, 6.57, 8.82], [-6.58, 2.19, 9.38], [-4.93, 3.75, 10.31], [-4.93, 0.63, 10.3], [-6.58, 5.63, 10.25], [-6.58, 7.51, 10.25], [-6.58, 2.19, 11.22], [-4.93, 6.57, 11.85], [-6.58, 8.76, 12.47], [-6.58, 4.38, 12.47], [-4.93, 2.19, 13.09], [-6.58, 6.57, 13.73], [-4.95, 8.13, 14.65], [-4.95, 5.01, 14.64], [-6.59, 1.26, 14.66], [-6.59, 3.12, 14.66], [-6.59, 6.57, 15.6], [-4.95, 2.19, 16.19], [-6.59, 4.38, 16.9], [-6.59, 0.0, 16.9], [-4.95, 6.57, 17.47], [-6.55, 2.19, 18.12], [-4.84, 3.73, 18.95], [-4.84, 0.65, 18.95], [-6.51, 5.68, 19.12], [-6.51, 7.46, 19.13], [-6.46, 2.19, 19.88], [-1.64, 2.19, 7.66], [-3.29, 4.36, 8.01], [-3.29, 0.03, 8.01], [-1.65, 6.57, 8.82], [-3.29, 2.19, 9.38], [-1.64, 3.75, 10.31], [-1.64, 0.63, 10.3], [-3.29, 5.63, 10.25], [-3.29, 7.51, 10.25], [-3.29, 2.19, 11.22], [-1.64, 6.57, 11.85], [-3.29, 8.76, 12.47], [-3.29, 4.38, 12.47], [-1.64, 2.19, 13.09], [-3.29, 6.57, 13.73], [-1.64, 8.13, 14.62], [-1.64, 5.01, 14.62], [-3.3, 1.26, 14.61], [-3.3, 3.11, 14.61], [-3.3, 6.57, 15.54], [-1.64, 2.19, 16.14], [-3.27, 4.38, 16.79], [-3.27, 8.76, 16.79], [-1.64, 6.57, 17.4], [-3.25, 2.19, 17.87], [-1.64, 3.8, 19.14], [-1.65, 0.58, 19.14], [-3.27, 5.67, 18.8], [-3.27, 7.46, 18.8], [-3.24, 2.19, 19.51], [-11.51, 2.19, 7.66], [-13.15, 4.36, 8.01], [-13.16, 0.03, 8.01], [-11.51, 6.57, 8.82], [-13.16, 2.19, 9.38], [-11.51, 3.75, 10.31], [-11.51, 0.63, 10.3], [-0.0, 5.63, 10.25], [-0.0, 7.51, 10.25], [-0.0, 2.19, 11.22], [-11.51, 6.57, 11.85], [-13.16, 8.76, 12.47], [-0.0, 4.38, 12.47], [-11.51, 2.19, 13.09], [0.0, 6.57, 13.73], [-11.49, 8.13, 14.65], [-11.49, 5.01, 14.64], [-13.15, 1.26, 14.61], [-13.15, 3.11, 14.61], [-13.15, 6.57, 15.54], [-11.5, 2.19, 16.19], [-0.02, 4.38, 16.79], [-0.02, 8.76, 16.79], [-11.49, 6.57, 17.47], [-0.04, 2.19, 17.87], [-11.6, 3.73, 18.95], [-11.6, 0.64, 18.95], [-0.01, 5.67, 18.8], [-0.01, 7.46, 18.8], [-0.04, 2.19, 19.51], [-6.03, 4.35, 30.58], [-8.22, 2.16, 30.74], [-8.23, 2.16, 27.65], [-6.04, 4.36, 27.66], [-6.08, 4.35, 24.65], [-8.23, 2.17, 24.82], [-8.22, 2.16, 22.03], [-6.18, 4.22, 21.19], [-1.65, 4.35, 30.58], [-3.84, 2.16, 30.74], [-3.84, 2.16, 27.65], [-1.65, 4.36, 27.66], [-1.65, 4.38, 24.66], [-3.88, 2.17, 24.76], [-3.8, 2.17, 21.87], [-1.65, 4.47, 21.73], [-10.42, 4.35, 30.58], [-12.61, 2.16, 30.74], [-12.61, 2.16, 27.65], [-10.43, 4.36, 27.66], [-10.38, 4.35, 24.65], [-12.57, 2.17, 24.76], [-12.67, 2.17, 21.87], [-10.28, 4.21, 21.2], [-6.03, 8.73, 30.58], [-8.22, 6.54, 30.74], [-8.23, 6.54, 27.65], [-6.04, 8.74, 27.66], [-6.08, 8.74, 24.65], [-8.23, 6.55, 24.49], [-8.23, 6.55, 21.24], [-6.18, 0.1, 21.19], [-1.65, 8.73, 30.58], [-3.84, 6.54, 30.74], [-3.84, 6.54, 27.65], [-1.65, 8.74, 27.66], [-1.65, 8.71, 24.67], [-3.91, 6.55, 24.49], [-3.98, 6.56, 21.17], [-1.65, 8.64, 21.73], [-10.42, 8.73, 30.58], [-12.61, 6.54, 30.74], [-12.61, 6.54, 27.65], [-10.43, 8.74, 27.66], [-10.38, 8.74, 24.64], [-12.55, 6.55, 24.49], [-12.48, 6.55, 21.17], [-10.28, 0.11, 21.2]], "relaxed_positions_A": [[-8.22, 2.19, 7.66], [-9.87, 4.36, 8.01], [-9.87, 0.03, 8.01], [-8.22, 6.57, 8.82], [-9.87, 2.19, 9.38], [-8.22, 3.75, 10.31], [-8.22, 0.63, 10.3], [-9.87, 5.63, 10.25], [-9.87, 7.51, 10.25], [-9.87, 2.19, 11.22], [-8.22, 6.57, 11.85], [-9.87, 8.76, 12.47], [-9.87, 4.38, 12.47], [-8.22, 2.19, 13.09], [-9.87, 6.57, 13.73], [-8.22, 8.13, 14.68], [-8.22, 5.01, 14.68], [-9.85, 1.26, 14.67], [-9.85, 3.12, 14.67], [-9.85, 6.57, 15.61], [-8.22, 2.19, 16.29], [-9.86, 4.38, 16.91], [-9.86, -0.0, 16.91], [-8.22, 6.57, 17.58], [-9.9, 2.19, 18.16], [-8.22, 3.75, 19.17], [-8.22, 0.63, 19.18], [-9.91, 5.69, 19.1], [-9.92, 7.45, 19.11], [-10.0, 2.2, 19.94], [-4.93, 2.19, 7.66], [-6.58, 4.36, 8.01], [-6.58, 0.03, 8.01], [-4.93, 6.57, 8.82], [-6.58, 2.19, 9.38], [-4.93, 3.75, 10.31], [-4.93, 0.63, 10.3], [-6.58, 5.63, 10.25], [-6.58, 7.51, 10.25], [-6.58, 2.19, 11.22], [-4.93, 6.57, 11.85], [-6.58, 8.76, 12.47], [-6.58, 4.38, 12.47], [-4.93, 2.19, 13.09], [-6.58, 6.57, 13.73], [-4.95, 8.13, 14.65], [-4.95, 5.01, 14.65], [-6.59, 1.26, 14.67], [-6.59, 3.12, 14.67], [-6.59, 6.57, 15.61], [-4.94, 2.19, 16.2], [-6.58, 4.38, 16.91], [-6.58, -0.0, 16.91], [-4.94, 6.57, 17.49], [-6.55, 2.19, 18.16], [-4.83, 3.74, 18.96], [-4.83, 0.64, 18.96], [-6.53, 5.69, 19.1], [-6.53, 7.45, 19.11], [-6.44, 2.2, 19.94], [-1.64, 2.19, 7.66], [-3.29, 4.36, 8.01], [-3.29, 0.03, 8.01], [-1.65, 6.57, 8.82], [-3.29, 2.19, 9.38], [-1.64, 3.75, 10.31], [-1.64, 0.63, 10.3], [-3.29, 5.63, 10.25], [-3.29, 7.51, 10.25], [-3.29, 2.19, 11.22], [-1.64, 6.57, 11.85], [-3.29, 8.76, 12.47], [-3.29, 4.38, 12.47], [-1.64, 2.19, 13.09], [-3.29, 6.57, 13.73], [-1.64, 8.13, 14.64], [-1.64, 5.01, 14.64], [-3.31, 1.26, 14.63], [-3.31, 3.11, 14.63], [-3.3, 6.57, 15.55], [-1.64, 2.19, 16.15], [-3.27, 4.38, 16.79], [-3.27, 8.76, 16.79], [-1.64, 6.57, 17.46], [-3.27, 2.19, 17.89], [-1.64, 3.8, 19.25], [-1.64, 0.57, 19.24], [-3.28, 5.65, 18.83], [-3.28, 7.49, 18.83], [-3.23, 2.19, 19.54], [-11.51, 2.19, 7.66], [-13.15, 4.36, 8.01], [-13.16, 0.03, 8.01], [-11.51, 6.57, 8.82], [-13.16, 2.19, 9.38], [-11.51, 3.75, 10.31], [-11.51, 0.63, 10.3], [-0.0, 5.63, 10.25], [-0.0, 7.51, 10.25], [-0.0, 2.19, 11.22], [-11.51, 6.57, 11.85], [-13.16, 8.76, 12.47], [-0.0, 4.38, 12.47], [-11.51, 2.19, 13.09], [0.0, 6.57, 13.73], [-11.49, 8.13, 14.65], [-11.49, 5.01, 14.65], [-13.14, 1.26, 14.63], [-13.14, 3.11, 14.63], [-13.15, 6.57, 15.55], [-11.51, 2.19, 16.2], [-0.02, 4.38, 16.79], [-0.02, 8.76, 16.79], [-11.51, 6.57, 17.49], [-0.02, 2.19, 17.89], [-11.61, 3.74, 18.96], [-11.61, 0.64, 18.96], [-0.01, 5.65, 18.83], [-0.01, 7.49, 18.83], [-0.06, 2.19, 19.54], [-6.03, 4.36, 30.64], [-8.22, 2.17, 30.8], [-8.22, 2.17, 27.71], [-6.03, 4.36, 27.72], [-6.04, 4.4, 24.7], [-8.22, 2.17, 24.88], [-8.22, 2.16, 22.08], [-6.17, 4.2, 21.26], [-1.64, 4.36, 30.64], [-3.83, 2.17, 30.8], [-3.84, 2.17, 27.71], [-1.65, 4.36, 27.72], [-1.65, 4.41, 24.71], [-3.89, 2.17, 24.81], [-3.75, 2.18, 21.89], [-1.65, 4.43, 21.8], [-10.41, 4.36, 30.64], [-12.6, 2.17, 30.8], [-12.61, 2.17, 27.71], [-10.42, 4.36, 27.72], [-10.41, 4.4, 24.7], [-12.56, 2.17, 24.81], [-12.7, 2.18, 21.89], [-10.28, 4.2, 21.26], [-6.03, 8.74, 30.64], [-8.22, 6.55, 30.8], [-8.22, 6.55, 27.71], [-6.03, 8.74, 27.72], [-6.04, 8.7, 24.7], [-8.22, 6.55, 24.54], [-8.22, 6.56, 21.27], [-6.16, 0.13, 21.26], [-1.64, 8.74, 30.64], [-3.83, 6.55, 30.8], [-3.84, 6.55, 27.71], [-1.65, 8.74, 27.72], [-1.65, 8.69, 24.71], [-3.89, 6.55, 24.61], [-3.91, 6.56, 21.19], [-1.65, 8.69, 21.8], [-10.41, 8.74, 30.64], [-12.6, 6.55, 30.8], [-12.61, 6.55, 27.71], [-10.42, 8.74, 27.72], [-10.41, 8.7, 24.7], [-12.56, 6.55, 24.61], [-12.54, 6.56, 21.19], [-10.28, 0.13, 21.26]], "largest_force_eV_per_A": 0.021}, "run_times": ["structure search with the learned potential PET-MAD and D3 (168 atoms): 300 s on 16 vCPUs (AMD EPYC).", "r²SCAN+rVV10 relaxation of a slab in our DFT code, 7 runs (48 to 168 atoms): 46 to 642 s each on 16 vCPUs (AMD EPYC, Intel Xeon).", "r²SCAN+rVV10 single point of a slab in our DFT code, 3 runs (168 atoms): 369 to 477 s each on 60 vCPUs (Intel Xeon).", "r²SCAN+rVV10 single point of a slab in our DFT code, 4 runs (48 to 120 atoms): 63 to 197 s each on 16 vCPUs (AMD EPYC, Intel Xeon)."]}